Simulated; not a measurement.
{"formula": "Li2EuGeSe3S", "space_group": "Cm", "property": "band gap", "method": {"name": "HSE06, without phonons or spin–orbit coupling", "program": "our DFT code", "known_error": "In our tests on three rock-salt chalcogenides of divalent europium, HSE06's gap was 1 to 1.5 eV narrower than the measured one, and we have no test on its other compounds."}, "notes": ["Whether the gap is direct is judged in the zone of the magnetic cell, which is twice as large as the crystal's primitive cell and folds its bands.", "With divalent europium this gap depends on the code: VASP's is usually about 0.3 eV narrower than our DFT code's.", "HSE06 with spin–orbit coupling isn't set up here for magnets.", "The remaining notes are on the crystal's structure and ground state.", "r²SCAN can make the volume of a compound of divalent Eu 5% too small.", "r²SCAN puts europium's filled 4f states too high, so the real gap may be much wider than r²SCAN's.", "r²SCAN can choose the wrong magnetic order, or give one to a crystal that really has none."], "values": {"band_gap_eV": 1.9, "gap_type": "indirect", "least_direct_gap_eV": 1.96, "band_gap_with_spin_orbit_eV": null}, "structure": {"cell": {"a": 7.936, "b": 9.696, "c": 6.171, "beta": 129.39}, "sites": [["Li", "4b", 0, 0.2419, 0], ["Eu", "2a", 0.4844, 0, 0.4958], ["Ge", "2a", 0.9906, 0, 0.5154], ["Se", "2a", 0.6218, 0, 0.1066], ["Se", "4b", 0.1546, 0.2001, 0.5057], ["S", "2a", 0.0193, 0, 0.8981]], "relaxed_in": "r²SCAN", "starting_structure": "a calculated one from the Open Quantum Materials Database"}, "ground_state": {"method": "r²SCAN", "program": "our DFT code", "energy_above_hull_meV_per_atom": 4, "band_gap_eV": 0.23, "magnetic_order": "antiferromagnetic"}, "run_times": {"this_property": ["Our DFT code, HSE06 single point with band energies (16 atoms, 3×3×3 k-mesh, bands at 5 k-points, spin-polarised): 68 s on 16 vCPUs (Intel Xeon)."]}}